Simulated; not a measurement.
{"formula": "Cu3MnSe4", "space_group": "I-42m", "property": "plasma frequency and Fermi velocity", "method": {"name": "r²SCAN", "program": "The DFT code and BoltzTraP2 26.3.1", "known_error": "In our tests on 28 metals, its plasma frequencies missed the measured ones by 13% in the median and were mostly too high, most of all in the magnets Fe and FeSn, at 1.7 and 2.6 times the measured."}, "notes": ["BoltzTraP2 interpolated the bands from 5517 irreducible k-points. The sums over the Fermi surface are at 300 K, without spin–orbit coupling. The plasma frequency is Drude's, unscreened. All electrons are taken to have one mean free path λ, which isn't calculated. Correlations that make electrons heavier are left out.", "These are the figures of the magnetic order that is given, and can change much with that order.", "The remaining notes are on the crystal's structure and ground state.", "Without a U, r²SCAN can turn an insulating sulfide or selenide with moments into a metal, as r²SCAN did GaV₄S₈ in our tests, though most such metals had no gap in HSE06 either.", "r²SCAN can give a metal moments that are too large, or that the real one lacks, and can choose the wrong order."], "values": {"plasma_frequency_eV": 4.13, "rms_fermi_velocity_1e5_m_per_s": 4.46, "resistivity_times_mean_free_path_1e-16_ohm_m2": 15.6, "lowest_plasma_frequency_eV": 4.08, "highest_plasma_frequency_eV": 4.15, "resistivity_times_mean_free_path_along_best_axis_1e-16_ohm_m2": 15.2, "resistivity_times_mean_free_path_along_worst_axis_1e-16_ohm_m2": 16.6, "spin_polarisation_of_current_percent": 97}, "structure": {"cell": {"a": 5.515, "c": 11.069}, "sites": [["Cu", "2a", 0, 0, 0], ["Cu", "4d", 0, 0.5, 0.25], ["Mn", "2b", 0, 0, 0.5], ["Se", "8i", 0.2533, 0.2533, 0.3732]], "relaxed_in": "r²SCAN", "starting_structure": "a calculated one from the Open Quantum Materials Database"}, "ground_state": {"method": "r²SCAN", "program": "dft", "energy_above_hull_meV_per_atom": 42, "magnetic_order": "ferrimagnetic"}, "notes_on_the_results": {"notes": ["The plasma frequency is 4.15 eV in the ab plane and 4.08 along c, with a root mean square of 4.13.", "The resistivity times λ is 15.2 × 10⁻¹⁶ Ω m² in the ab plane and 16.6 along c, with a harmonic mean of 15.6.", "The mean plasma frequency is 4.10 eV for the majority spin and 0.51 eV for the minority spin, which add in squares. In these sums the two spins have 0.43 and 0.26 states per eV and atom, with root-mean-square velocities of 5.57 and 0.90 × 10⁵ m/s. With one relaxation time, the current's spin polarisation is 97%, in favour of the majority spin.", "The remaining notes are on the crystal's structure and ground state.", "Another structure of this formula, one built by analogy with a form of Cu₃VSe₄, in space group P-43m, lies 10 meV per atom below the crystal."]}, "run_times": {"this_property": ["r²SCAN single point with band energies, 23 runs (8 atoms, 600 k-points, spin-polarised): from 20 s (bands at 50 k-points) to 65 s (bands at 510 k-points) on 16 vCPUs (AMD EPYC), summing to 19 min.", "BoltzTraP2, band interpolation and Boltzmann transport, 5 runs (8 atoms): from 7 s (10 bands, 50 irreducible k-points) to 54 s (11 bands, 2,041 irreducible k-points) on 4 vCPUs (AMD EPYC), summing to 90 s.", "BoltzTraP2, band interpolation and Boltzmann transport (8 atoms, 11 bands, 5,517 irreducible k-points): 3.0 min on 32 vCPUs (AMD EPYC).", "Together these used 6.6 vCPU-hours."]}}